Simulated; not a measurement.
{"formula": "Cr2Ni9Zn", "space_group": "P4/mmm", "property": "electric field gradients and quadrupole couplings", "method": {"name": "r²SCAN", "program": "our DFT code", "known_error": "In our tests on 74 crystals, none a known magnet or with a U, 83 quadrupole couplings lay typically 10% from the measured ones, but small ones can be far off, and in four salts with nearly degenerate d orbitals Fe's Mössbauer splittings were mostly 1.6 to 3 times too large."}, "notes": ["The gradients are for atoms at rest. Vzz is the tensor's principal value of largest size. A coupling is the size of eQVzz/h, for the isotope's tabulated quadrupole moment Q (Stone, IAEA, INDC(NDS)-0833, 2021). A site's number counts its element's sites in the structure's order.", "The gradient at Ni1, Ni2, Ni3 and Ni4 is less sure than the known error says. In our repeats of gradients over 0.3 × 10²¹ V/m² that passed our other checks, our DFT code's and VASP's sizes differed by over a quarter at 17 of 48 sites of Ni and 12 of 44 of Ir, against 4% of all others.", "The gradients are those of the magnetic state, whose order, uneven filling of the orbitals or slight distortion can give a site a gradient or an asymmetry that the structure's symmetry forbids. Where it makes a site's atoms differ, the largest is given. An NQR line leaves out the hyperfine field of that order, which would split it.", "The remaining notes are on the crystal's structure and ground state.", "r²SCAN puts the magnetic metals Cr, Fe and Co too low in energy beside many of their compounds, so one that has been made can seem unstable, most of all where that element is among its competing phases.", "r²SCAN can give a metal moments that are too large, or that the real one lacks, and can choose the wrong order."], "caution": "Some of these results are doubtful; see the notes after them.", "structure": {"cell": {"a": 3.521, "c": 10.616}, "sites": [["Cr", "2g", 0, 0, 0.3319], ["Ni", "1c", 0.5, 0.5, 0], ["Ni", "2e", 0, 0.5, 0.5], ["Ni", "2h", 0.5, 0.5, 0.3329], ["Ni", "4i", 0, 0.5, 0.1674], ["Zn", "1a", 0, 0, 0]], "relaxed_in": "r²SCAN", "starting_structure": "a calculated one from the Alexandria database"}, "values": {"sites": {"Cr": {"Vzz_1e21_V_per_m2": 0.5, "asymmetry": 0.0, "isotope": "53Cr", "quadrupole_coupling_size_MHz": 1.8, "highest_NQR_line_MHz": 0.899}, "Ni1": {"Vzz_1e21_V_per_m2": 1.68, "asymmetry": 0.0, "isotope": "61Ni", "quadrupole_coupling_size_MHz": 6.56, "highest_NQR_line_MHz": 3.28}, "Ni2": {"Vzz_1e21_V_per_m2": -1.83, "asymmetry": 0.74, "isotope": "61Ni", "quadrupole_coupling_size_MHz": 7.18, "highest_NQR_line_MHz": 3.9}, "Ni3": {"Vzz_1e21_V_per_m2": -3.16, "asymmetry": 0.0, "isotope": "61Ni", "quadrupole_coupling_size_MHz": 12.4, "highest_NQR_line_MHz": 6.18}, "Ni4": {"Vzz_1e21_V_per_m2": -1.44, "asymmetry": 0.51, "isotope": "61Ni", "quadrupole_coupling_size_MHz": 5.65, "highest_NQR_line_MHz": 2.94}, "Zn": {"Vzz_1e21_V_per_m2": 0.28, "asymmetry": 0.0, "Vzz_axis": "along c", "isotope": "67Zn", "quadrupole_coupling_size_MHz": 0.828, "highest_NQR_line_MHz": 0.248}}}, "ground_state": {"method": "r²SCAN", "program": "our DFT code", "energy_above_hull_meV_per_atom": 16, "magnetic_order": "ferrimagnetic", "kind_of_order_is_decided_in_this_method": false}, "notes_on_the_results": {"notes": ["At Cr, Ni1, Ni2, Ni3 and Ni4, a coarser mesh of k-points may change the gradient by up to a quarter, or by 0.04 × 10²¹ V/m² where it is small.", "The remaining notes are on the crystal's structure and ground state.", "The magnetic order is undecided, since the lowest states are too close to rank with confidence."]}, "run_times": {"this_property": ["Our DFT code, r²SCAN single point with electric field gradients, 2 runs (12 atoms, spin-polarised): 47 s (726 k-points) and 89 s (1,352 k-points) on 16 vCPUs (AMD EPYC)."]}}